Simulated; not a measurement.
{"property": "migration barrier of a dopant or an impurity", "host": "ZrO2", "host_structure": "monoclinic", "guest": "Ta", "defect": "interstitial Ta", "charge": 2, "unpaired_electrons": 1, "choice_of_charge": "A rough first look in r²SCAN tried the charges +5, +4, +3 and +2. This one was taken as the lowest of those over part of the gap. It needn't be the stable one at a given Fermi level.", "definition": "The highest point of the lowest path that was found on which the guest can travel without end in at least one direction, counted from the defect's lowest form (a form is a relaxed local minimum), at a fixed charge and spin. As for diffusion in equilibrium, the path needn't pass through that form, though a guest that starts there has to get out of it first. The guest may take a host atom's site while that atom stays beside it (within 3.3 Å for the lowest form, unless the path has a lower one, and about 4.7 Å on the way, or 0.3 Å more in the larger cell). It leaves out the energy to form the defect, and any trapping at others.", "method": "Plane-wave PAW DFT in our DFT code, on the host's r²SCAN lattice, with the supercell fixed and all atoms free. Forms were relaxed from many starts and joined by climbing-image elastic bands, in r²SCAN at 420 eV, in 96 sites with one mean-value k-point. The search then went on from its low forms and hops in 240 sites with the Γ point. In all it took 168 relaxations and 129 bands in r²SCAN. r²SCAN's barrier is from single points on the deciding structures, at 520 eV with one mean-value k-point. HSE06's adds to each of those the change from r²SCAN to HSE06 in the 96-site cell, where both relaxed the forms and the bands. HSE06 had no search of its own. The number of unpaired electrons was held, and a path on which it changes could be lower. A charged cell has a uniform background, and no correction, which would nearly cancel in a barrier. There is no zero-point, thermal, spin–orbit or added dispersion term.", "known_errors": "Against measured barriers of interstitials, r²SCAN missed 13 in covalent semiconductors, mostly silicon, by 0.11 eV on average (at worst 0.75 too low); 5 of H, Li and He in TiO₂, SnO₂ and In₂O₃ by 0.42 eV on average (at worst 1.15 too low); and 10 loosely measured ones, most in nitrides, by 0.43 eV on average (at worst 1.15 too low). HSE06 did about as well. None was of a halogen or in HfO₂, ZrO₂ or Al₂O₃, and a measured barrier can include trapping or be along a harder direction. The search can miss a lower form or path. A second one, with other random starts and twice the effort, moved 3 of 97 barriers by over 0.1 eV. VASP, on the same structures, came within 0.02 eV of 18 r²SCAN barriers of closed-shell defects in hosts with a gap, on average, and 0.11 at worst.", "migration_barrier_eV": {"r2SCAN": 2.61, "HSE06": 2.69}, "r2SCAN_barrier_is_for_travel": "along [1 0 1]", "directions": {"about": "These are r²SCAN's as relaxed, and those by extent count from form A. Directions and planes are in the conventional cell, and stand for their equivalents, which together may span more dimensions than one path does. All but the lowest had a lighter search, and so are upper bounds.", "r2SCAN_barriers_by_extent_of_travel_eV": {"along [1 0 1]": 2.62, "in all three dimensions": 2.94}}, "path": {"about": "Structures and energies here are r²SCAN's as relaxed, before the final single points, and energies count from form A. A letter stands for all of a form's copies by symmetry, and a hop may be taken either way. Up to five of the lowest forms are listed, with those on the path. Other atoms than those named may lie well off their sites.", "forms": {"A": {"r2SCAN_energy_eV": 0.0, "is": "Ta between the sites. Nearest to the guest are 7 O at 2.07 to 2.38 Å and 1 Zr at 2.56 Å."}, "B": {"r2SCAN_energy_eV": 0.22, "is": "Ta between the sites. Nearest to the guest are 4 O at 2.02 to 2.07 Å and 2 O at 2.37 to 2.39 Å."}, "C": {"r2SCAN_energy_eV": 0.55, "is": "Ta 0.3 Å from a site of Zr, with a displaced Zr atom 2.5 Å from it. Nearest to the guest are 7 O at 1.99 to 2.26 Å."}, "D": {"r2SCAN_energy_eV": 0.64, "is": "Ta between the sites. Nearest to the guest are 7 O at 2.04 to 2.32 Å."}, "E": {"r2SCAN_energy_eV": 0.76, "is": "Ta on a site of Zr, with a displaced Zr atom 2.7 Å from it. Nearest to the guest are 7 O at 2.03 to 2.23 Å."}, "F": {"r2SCAN_energy_eV": 1.58, "is": "Ta between the sites, with a displaced Zr atom 2.7 Å from it. Nearest to the guest are 4 O at 1.93 to 2.11 Å and 1 O at 2.40 Å."}}, "hops": [{"hop": 1, "between": ["A", "B"], "largest_moves": "Ta by 0.8 Å", "r2SCAN_energies_along_it_eV": [0.0, 0.15, 0.29, 0.26, 0.22]}, {"hop": 2, "between": ["F", "A"], "largest_moves": "Ta by 2.2 Å and Zr by 1.6 Å", "r2SCAN_energies_along_it_eV": [1.58, 2.28, 2.62, 2.35, 2.26, 1.83, 0.7, 0.74, 0.0], "is_the_highest": true, "its_moments_or_occupations_change_on_the_way": true}, {"hop": 3, "between": ["F", "C"], "largest_moves": "Ta by 1.0 Å", "r2SCAN_energies_along_it_eV": [1.58, 1.6, 1.63, 0.91, 0.55]}, {"hop": 4, "between": ["D", "C"], "largest_moves": "Ta by 2.4 Å and Zr by 2.1 Å", "r2SCAN_energies_along_it_eV": [0.64, 1.06, 1.59, 1.55, 2.26, 2.59, 1.8, 1.46, 1.0, 0.55]}, {"hop": 5, "between": ["A", "D"], "largest_moves": "Ta by 0.8 Å", "r2SCAN_energies_along_it_eV": [0.0, 0.27, 0.79, 0.7, 0.64]}], "a_sequence_of_hops_that_repeats": [1, 1, 2, 3, 4, 5], "at_the_highest_saddle": "Nearest to the guest are 6 O at 1.96 to 2.34 Å."}, "r2SCAN_as_relaxed_by_sites_in_the_supercell_eV": {"96": 2.69, "240": 2.62, "96, for the larger cell's form and saddle": 2.59}, "structures": {"about": "The cells are the host's r²SCAN ones. The atoms are those within 4.5 Å of the guest, in Å from it, as r²SCAN relaxed them. The saddle needn't lie beside the lowest form.", "space_group": "P2_1/c (14)", "conventional_cell_ang": [[5.154, 0.0, 0.0], [0.0, 5.226, 0.0], [-0.872, 0.0, 5.259]], "supercell_ang": [[-3.41, 10.451, -10.518], [3.41, 10.451, 10.518], [14.59, 0.0, 5.259]], "lowest_form": ["Ta 0.00 0.00 0.00", "O 0.72 1.23 -1.49", "O 1.18 -1.65 -0.51", "O 0.26 1.79 1.08", "O -1.63 -1.21 0.60", "O 0.65 -0.65 1.98", "O -0.99 -0.91 -1.79", "O -1.97 1.31 0.26", "Zr -1.22 0.40 2.21", "Zr 2.50 0.00 -1.25", "Zr -0.61 2.74 -0.77", "Zr -0.61 -2.81 -0.72", "Zr -2.89 -0.04 -1.15", "Zr 1.93 -2.26 1.46", "O -1.69 1.59 -2.39", "O 3.06 1.48 0.23", "Zr -0.14 0.44 -3.40", "O 1.61 -0.65 -3.09", "O 0.19 -3.36 1.17", "O 3.50 -1.09 0.46", "Zr 1.92 3.02 1.45", "O 1.12 3.75 -0.42", "O -0.27 1.11 3.90", "O -2.21 -1.17 3.21", "O 2.55 1.52 2.86", "Zr -3.29 -2.23 1.51", "O -4.00 -1.56 -0.41", "Zr 1.48 0.00 4.10", "O -2.73 1.63 2.98", "O -2.19 -3.84 0.27", "O 2.98 -1.16 3.08", "O -1.69 4.12 0.49"], "highest_saddle": ["Ta 0.00 0.00 0.00", "O 1.19 -1.57 -0.03", "O -1.21 1.41 -0.84", "O 1.25 1.48 0.87", "O -1.38 -1.48 -0.95", "O 1.53 0.64 -1.52", "O -1.34 0.98 1.64", "Zr 2.68 -0.10 0.20", "Zr -2.74 0.03 0.08", "O -1.90 -1.47 1.57", "Zr -0.37 -2.78 0.62", "Zr -0.44 2.84 0.59", "O 0.39 -1.99 2.54", "Zr 0.75 -0.21 -3.17", "Zr -0.81 -0.47 3.23", "O 0.90 0.66 3.50", "O 1.24 -2.09 -2.76", "O -0.72 1.15 -3.54", "O -3.45 0.70 -1.79", "O 3.27 -1.53 1.63", "Zr -2.26 2.24 -2.49", "Zr 2.08 2.17 2.80", "O 3.69 -1.57 -1.08", "O 0.35 3.33 2.50", "O -1.00 -1.44 -3.80", "O 3.66 1.05 1.80", "O -3.84 1.54 0.91", "O 1.30 -3.93 1.01", "O 0.82 4.19 -0.16", "O -1.56 3.83 -1.09", "O 4.06 1.16 -0.89", "O -1.05 -4.12 -0.85", "Zr -2.10 -2.93 -2.44", "Zr 2.97 2.27 -2.43", "O 1.22 3.30 -2.77"]}, "warnings_in_any_run_including_those_set_aside": {"cutoff_below_recommended": "The cutoff of 420 eV is below the recommended 500 eV.", "changed_orbitals": "An atom's p, d or f electrons moved to other orbitals or atoms between two SCF runs.", "changed_spin": "The magnetic moment of an atom or the cell changed by 0.1 Bohr magnetons between two SCF runs.", "lost_moment": "At the last end point: An atom or the cell lost its initial magnetic moment.", "changed_order": "The magnetic order differs from the initial order or from that of an earlier SCF run.", "neb_electronic_states": "The barrier may be based on energies from two different electronic states.", "neb_end_point": "The first end point is at least 0.206 eV higher than another geometry on the same side of the energy maximum, so the barrier from this end point is underestimated.", "gap_may_close": "At image 6: The band gap may be spurious or overestimated because this calculation uses exact exchange with too few k-points."}, "run_times": ["a first look at one charge, with several r²SCAN relaxations side by side, in our DFT code (97 atoms): 876 s on 16 vCPUs (AMD EPYC).", "a stretch of the search, which is many r²SCAN relaxations and elastic bands, in our DFT code, 10 runs (97 to 241 atoms): 1,433 to 6,725 s each on 16 vCPUs (AMD EPYC).", "r²SCAN single point, in our DFT code, 2 runs (97 atoms): 25 to 34 s each on 16 vCPUs (AMD EPYC).", "r²SCAN single point, at the higher cutoff and on the finer mesh, in our DFT code, 4 runs (241 atoms): 164 to 208 s each on 16 vCPUs (AMD EPYC).", "relaxations in r²SCAN and then in HSE06, in our DFT code (97 atoms): 254 s on 16 vCPUs (AMD EPYC).", "elastic bands in r²SCAN and then in HSE06, with their ends' relaxations, in our DFT code, 3 runs (97 atoms): 3,046 to 3,555 s each on 16 vCPUs (AMD EPYC).", "HSE06 single point, in our DFT code (97 atoms): 192 s on 16 vCPUs (AMD EPYC)."]}